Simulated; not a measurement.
{"material": "A free film of non-polar orthorhombic (Pbcn) HfO2 with (111) faces, 5 layers of cations thick, at its crystal's own lattice, with 2 × (O replaced by 2 F) on each face of the cell", "series": ["A free film of non-polar orthorhombic (Pbcn) HfO2 with (111) faces, 5 layers of cations thick, at its crystal's own lattice, with both faces ended alike. What changes is the ending.", "A free film of HfO2 with faces that come from the fluorite cube's {111}, 5 layers of cations thick, at its crystal's own lattice, with 2 × (O replaced by 2 F) on each face of the cell. What changes is the phase and its face.", "A free film of a compound in the phase non-polar orthorhombic (Pbcn) with (111) faces, 5 layers of cations thick, at its crystal's own lattice, with 2 × (O replaced by 2 F) on each face of the cell. What changes is the compound."], "method": "Plane-wave PAW DFT in VASP 6.6.1, with static nuclei and a 600 eV cutoff, on a neutral periodic film of Hf20O36F8 with 14 Å of vacuum and a dipole correction. It was cut from the crystal's r²SCAN+rVV10 structure (indexed on a cell of 4.899, 5.708 and 5.204 Å at 90.0°, 90.0° and 90.0°), with a face of 7.148 × 7.523 Å at 116.5°. Energies are on a 1×2 k-mesh that is shifted off Γ. Levels are on a 2×2 one with Γ, which can miss a band's edge, and so are HSE06's energies, as differences from r²SCAN+rVV10's. One-shot HSE06 is HSE06's energy and levels on r²SCAN+rVV10's orbitals, without self-consistency. There is no vibrational energy, substrate or electrode. The learned potential PET-MAD, with an electrostatic term of ours, relaxed 519 arrangements of a face on 1 cut of the crystal, with the inside held, and then 37 whole films. With its steps, r²SCAN+rVV10 relaxed 2 structures, and this is the lowest that keeps the phase. The others ended +0.29 eV from it. No larger cell was searched, and no other phase unless the film fell into it. Every atom was free, with no symmetry. The other functionals' values are single points on that structure and on its crystal's. By our own marks, a film keeps its phase if at most a twentieth of its middle layers' bonds break, as few are new, and as vectors they lie within 0.35 Å of the crystal's on average. A bond that moves by over 1.2 Å counts as broken.", "known_errors": ["We have no measured energy for this sort of ending.", "The crystals' ionisation energies in HSE06, one-shot or self-consistent, against 9 from photoemission on oxides and GaN: 7% off on average (our mark is 10%), and 3 are too large in size; the changes between them are 71% off (mark 50%), and 24 of 27 go the right way. This missed our marks.", "A search with twice the effort, from another seed, found a lower form, by over 0.02 J/m², in 3 of 34 films with an ending or moved ions that keep their phase. The largest gain was 0.09 J/m², or 8% of their mean surface energy.", "The records give the forms so found, but a film with no such start may have missed as much.", "In PBEsol, Quantum ESPRESSO's energies for each area differ from VASP's by 1.1% on average, in 82 of our bare films.", "On average over the 348 of our bare HfO2 films that had both, one-shot HSE06 differs from self-consistent HSE06 by 0.3% in the energy for each area, +0.05 eV (+0.6%) in the ionisation energy and +0.13 eV (+2.5%) in the gap.", "Another code, our DFT code, with its own PAW files, puts the polar, antipolar and tetragonal crystals' r²SCAN+rVV10 energies over the monoclinic's within 2.1 meV per cation of VASP's, and within 3.5%."], "doubts": ["Some of these results are doubtful; see the notes after them."], "thickness_at_the_crystal's_density_nm": 1.51, "r²SCAN+rVV10_phase": "Of the 42 bonds that its middle has as cut, it has broken 0, and it has made 0 new. As vectors they lie 0.04 Å from the crystal's. The coordination there is 5.9. So it keeps its phase.", "energies": {"about": "The film's energy over that of its crystal and the gases, for the area of its two faces, so it's their mean. The cell takes up 8 HF and gives off 4 H2O, as free molecules at 0 K.", "surface_energy_J_per_m2": {"r²SCAN+rVV10": -0.063, "r²SCAN": -0.235, "PBEsol": -0.178, "LDA": -0.144, "one-shot HSE06": -0.228}, "the_compound's_usual_phase": "monoclinic (P2₁/c)", "the_film's_energy_over_that_phase's_crystal_and_the_gases_meV_per_cation": {"r²SCAN+rVV10": 101.6, "r²SCAN": 22.1, "PBEsol": 79.5, "LDA": 141.6, "one-shot HSE06": -3.0}, "its_own_crystal's_part_of_that_meV_per_cation": {"r²SCAN+rVV10": 120.4, "r²SCAN": 92.7, "PBEsol": 133.1, "LDA": 184.9, "one-shot HSE06": 65.4}, "coverage": "4.16 × (O replaced by 2 F) per nm²", "energy_of_the_change_from_the_bare_film_eV": {"for": "each (O replaced by 2 F)", "r²SCAN+rVV10": -2.657, "r²SCAN": -2.587, "PBEsol": -2.327, "LDA": -2.576, "one-shot HSE06": -2.377, "methods_agree_on_the_sign": "yes"}}, "r²SCAN+rVV10_stress": {"about": "The film's stress beyond its crystal's, as the mean of its two faces. It's positive where a face would shrink, and x is along the cell's first axis.", "surface_stress_N_per_m": {"xx": 0.76, "yy": 0.61, "xy": -0.07}}, "levels_eV": {"the_top's_vacuum_over_the_bottom's": {"r²SCAN+rVV10": 0.0, "r²SCAN": 0.0, "PBEsol": 0.0, "LDA": 0.0}, "about_the_edges": "Against the vacuum beside each face. The film's own edges are its last filled and first empty levels, wherever in the film they lie. The crystal's edges are those of the bulk, placed by the mean potential at the middle layers' cations, so they leave out surface states and confinement.", "the_film's_own_edges": {"r²SCAN+rVV10": {"top": {"ionisation_energy": 9.07, "electron_affinity": 3.76}, "bottom": {"ionisation_energy": 9.07, "electron_affinity": 3.76}, "gap": 5.31}, "one-shot HSE06": {"top": {"ionisation_energy": 9.83, "electron_affinity": 3.28}, "bottom": {"ionisation_energy": 9.83, "electron_affinity": 3.28}, "gap": 6.55}}, "the_crystal's_edges": {"r²SCAN+rVV10": {"top": {"ionisation_energy": 9.19, "electron_affinity": 3.81}, "bottom": {"ionisation_energy": 9.19, "electron_affinity": 3.81}, "gap": 5.39}, "one-shot HSE06": {"top": {"ionisation_energy": 9.93, "electron_affinity": 3.34}, "bottom": {"ionisation_energy": 9.93, "electron_affinity": 3.34}, "gap": 6.59}}, "change_in_the_crystal's_ionisation_energy_from_the_bare_film_as_the_faces'_mean": {"r²SCAN+rVV10": 1.32, "one-shot HSE06": 1.33, "methods_agree_on_the_sign": "yes"}}, "r²SCAN+rVV10_structure": {"about": "Coordinations are Hoppe's effective ones, with their weighted bond lengths. An anion's charge is Bader's, with its hydrogens'. A face's anions are those down to 1.2 Å under its outer layer of cations.", "space_group_within_0.05_A": "P-1", "its_cut_leaves_two_like_faces": true, "the_crystal": {"coordination": 5.9, "bond_A": 2.081, "bader_charge_e": 2.67, "anions": ["8 O on 3 cations at 2.09 Å, -1.33 e"]}, "layers_of_cations_from_the_top": {"coordination": [5.4, 5.8, 5.9, 5.8, 5.4], "bond_A": [2.043, 2.081, 2.08, 2.081, 2.043], "bader_charge_e": [2.69, 2.67, 2.67, 2.67, 2.69]}, "spacings_between_them_A": [3.041, 3.029, 3.029, 3.041], "their_changes_from_the_crystal's_percent": [0.5, 0.1, 0.1, 0.5], "each_face's_anions_and_any_foreign_ones_inside": {"top": ["2 F on 1 cation at 1.90 Å, -0.68 e", "2 F on 2 cations at 2.10 Å, -0.75 e", "1 O on 2 cations at 1.96 Å, -1.24 e", "4 O on 3 cations at 2.09 Å, -1.33 e"], "bottom": ["2 F on 1 cation at 1.90 Å, -0.68 e", "2 F on 2 cations at 2.10 Å, -0.75 e", "1 O on 2 cations at 1.96 Å, -1.24 e", "4 O on 3 cations at 2.09 Å, -1.33 e"]}, "cell_A": [[7.148, 0.0, 0.0], [-3.358, 6.731, 0.0], [0.0, 0.0, 30.3]], "fractional_positions": {"F": "0.0577 0.8244 0.7697; 0.6785 0.8877 0.7540; 0.4351 0.1108 0.7392; 0.0802 0.1562 0.7281; 0.3114 0.1908 0.2719; 0.9564 0.2363 0.2608; 0.7129 0.4593 0.2461; 0.3336 0.5225 0.2303", "O": "0.8845 0.4396 0.7210; 0.4631 0.4987 0.7065; 0.2823 0.7333 0.6984; 0.8710 0.7927 0.6760; 0.6924 0.0926 0.6693; 0.3105 0.1194 0.6604; 0.0975 0.3861 0.6395; 0.7118 0.4154 0.6301; 0.5391 0.7189 0.6245; 0.1257 0.7758 0.6042; 0.9425 0.0128 0.5960; 0.5251 0.0659 0.5754; 0.3542 0.3727 0.5695; 0.9722 0.4025 0.5592; 0.7555 0.6660 0.5411; 0.3752 0.6946 0.5291; 0.2010 0.0009 0.5249; 0.7857 0.0557 0.5048; 0.6060 0.2916 0.4952; 0.1907 0.3466 0.4751; 0.0164 0.6527 0.4709; 0.6361 0.6813 0.4589; 0.4194 0.9447 0.4408; 0.0374 0.9746 0.4305; 0.8666 0.2814 0.4245; 0.4492 0.3345 0.4040; 0.2659 0.5715 0.3958; 0.8525 0.6283 0.3755; 0.6798 0.9318 0.3699; 0.2941 0.9611 0.3605; 0.0810 0.2276 0.3396; 0.6992 0.2546 0.3307; 0.5206 0.5545 0.3240; 0.1092 0.6137 0.3016; 0.9285 0.8484 0.2935; 0.5070 0.9075 0.2790", "Hf": "0.1402 0.9089 0.7110; 0.1399 0.4264 0.7028; 0.6020 0.8119 0.6943; 0.6060 0.3209 0.6932; 0.8082 0.6973 0.6070; 0.8027 0.1923 0.6069; 0.2605 0.0938 0.5949; 0.2638 0.5967 0.5910; 0.4669 0.9773 0.5068; 0.4699 0.4728 0.5067; 0.9218 0.8744 0.4933; 0.9248 0.3700 0.4931; 0.1278 0.7506 0.4090; 0.1311 0.2535 0.4051; 0.5889 0.1550 0.3931; 0.5834 0.6500 0.3930; 0.7855 0.0262 0.3068; 0.7896 0.5353 0.3057; 0.2516 0.9207 0.2972; 0.2513 0.4381 0.2890"}}, "notes_on_the_results": {"doubts": ["The bare film that its change counts from is only metastable, 0.27 J/m² over one that has left the phase, in r²SCAN+rVV10."]}, "run_times": ["a crystal's r²SCAN+rVV10 relaxation in VASP, with steps from PET-MAD, 2 runs (12 atoms): 415 to 473 s each on 16 vCPUs (AMD EPYC).", "a search of the faces with the learned potential PET-MAD, 5 runs (60 to 64 atoms): 134 to 324 s each on 16 vCPUs (AMD EPYC).", "a film's r²SCAN+rVV10 relaxation in VASP, with steps from PET-MAD, 6 runs (60 to 64 atoms): 542 to 1,375 s each on 16 vCPUs (AMD EPYC, Intel Xeon).", "relaxations with the learned potential PET-MAD, 3 runs (60 to 64 atoms): 32 to 91 s each on 8 vCPUs (AMD EPYC, Intel Xeon).", "a film's single points in VASP, in r²SCAN+rVV10, r²SCAN, PBEsol and the LDA, with Bader's charges by critic2, 2 runs (60 to 64 atoms): 1,316 to 1,449 s each on 16 vCPUs (AMD EPYC, Intel Xeon).", "a film's one-shot HSE06 single point in VASP, after one in r²SCAN+rVV10 (64 atoms): 1,216 s on 32 vCPUs (AMD EPYC).", "a crystal's single points in VASP, in r²SCAN+rVV10, r²SCAN, PBEsol and the LDA, with Bader's charges by critic2 (12 atoms): 211 s on 8 vCPUs (AMD EPYC).", "a crystal's one-shot HSE06 single point in VASP, after one in r²SCAN+rVV10, 3 runs (12 atoms): 135 to 242 s each on 8 vCPUs (AMD EPYC).", "a crystal's single points in VASP, in r²SCAN+rVV10, r²SCAN, PBEsol and the LDA, with Bader's charges by critic2, 2 runs (12 atoms): 176 to 228 s each on 16 vCPUs (AMD EPYC).", "a film's one-shot HSE06 single point in VASP, after one in r²SCAN+rVV10 (60 atoms): 1,336 s on 16 vCPUs (AMD EPYC).", "a molecule's r²SCAN+rVV10 relaxation in VASP, and its single points in the other functionals, 2 runs (2 to 3 atoms): 457 to 496 s each on 16 vCPUs (AMD EPYC)."]}